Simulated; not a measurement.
{"formula": "FeCo3", "space_group": "P4/mmm", "property": "electric field gradients and quadrupole couplings", "method": {"name": "r²SCAN", "program": "dft", "known_error": "In our tests on 74 crystals, none a known magnet or with a U, 83 quadrupole couplings lay typically 10% from the measured ones, but small ones can be far off, and in four salts with nearly degenerate d orbitals Fe's Mössbauer splittings were mostly 1.6 to 3 times too large."}, "notes": ["The gradients are for atoms at rest. Vzz is the tensor's principal value of largest size. A coupling is the size of eQVzz/h, for the isotope's tabulated quadrupole moment Q (Stone, IAEA, INDC(NDS)-0833, 2021). A site's number counts its element's sites in the structure's order.", "The gradients are those of the magnetic state, whose order, uneven filling of the orbitals or slight distortion can give a site a gradient or an asymmetry that the structure's symmetry forbids. Where it makes a site's atoms differ, the largest is given. An NQR line leaves out the hyperfine field of that order, which would split it.", "The remaining notes are on the crystal's structure and ground state.", "r²SCAN puts the magnetic metals Cr, Fe and Co too low in energy beside many of their compounds, so one that has been made can seem unstable, most of all where that element is among its competing phases.", "r²SCAN can give a metal moments that are too large, or that the real one lacks, and can choose the wrong order."], "caution": "Some of these results are doubtful; see the notes after them.", "values": {"sites": {"Fe": {"Vzz_1e21_V_per_m2": 2.21, "asymmetry": 0.0}, "Co1": {"Vzz_1e21_V_per_m2": 1.06, "asymmetry": 0.0, "Vzz_axis": "along c", "isotope": "59Co", "quadrupole_coupling_size_MHz": 10.7, "highest_NQR_line_MHz": 2.3}, "Co2": {"Vzz_1e21_V_per_m2": -2.6, "asymmetry": 0.0, "Vzz_axis": "along c", "isotope": "59Co", "quadrupole_coupling_size_MHz": 26.4, "highest_NQR_line_MHz": 5.65}}}, "structure": {"cell": {"a": 2.473, "c": 7.252}, "sites": [["Fe", "1a", 0, 0, 0], ["Co", "1b", 0, 0, 0.5], ["Co", "2h", 0.5, 0.5, 0.261]], "relaxed_in": "r²SCAN", "starting_structure": "a calculated one from the Materials Project"}, "ground_state": {"method": "r²SCAN", "program": "dft", "energy_above_hull_meV_per_atom": 110, "magnetic_order": "ferromagnetic"}, "notes_on_the_results": {"notes": ["By Löwdin's projections, Co1's d orbitals hold 7.78 electrons, and dxy + dx²−y² − (dxz + dyz)/2 − dz² is +0.05, with z along the axis of Vzz; Co2's d orbitals hold 7.76 electrons, and dxy + dx²−y² − (dxz + dyz)/2 − dz² is −0.09, with z along the axis of Vzz. These counts move charge from anions to cations, so they compare only between sites with like neighbours, and to about 0.03 electron. A positive imbalance makes Vzz more positive, but uneven p orbitals, which aren't counted, often outweigh it.", "At Fe, a coarser mesh of k-points may change the gradient by up to a quarter, or by 0.04 × 10²¹ V/m² where it is small.", "The remaining notes are on the crystal's structure and ground state.", "Another structure of this formula, one from the Materials Project in space group Pm-3m, lies 14 meV per atom below the crystal."]}, "run_times": {"this_property": ["r²SCAN single point with electric field gradients, 2 runs (4 atoms, spin-polarised): 28 s (8,464 k-points) and 68 s (22,528 k-points) on 16 vCPUs (AMD EPYC).", "r²SCAN single point (4 atoms, 4,704 k-points, spin-polarised): 61 s on 4 vCPUs (AMD EPYC).", "Together these used 30 vCPU-minutes."]}}